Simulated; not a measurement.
{"formula": "ZnGaPS", "space_group": "R3m", "property": "surface energy and band edges", "of": {"face": "(0 1 -1 2)", "terminations": ["half a plane of ZnGa, with PS at 0.78 Å beneath it as cut", "half a plane of ZnGa, with PS at 2.35 Å beneath it as cut"]}, "method": {"name": "r²SCAN on a slab", "program": "dft"}, "notes": ["The cut leaves half of one plane on each side, and a face that ends in a whole plane can have very different values.", "The cut breaks 5.9 Ga–P (2.34 Å), 5.9 Zn–S (2.37 Å), 2.0 Ga–S (2.35 Å) and 2.0 Zn–P (2.34 Å) bonds per nm², for the two new faces together.", "The slab's two sides differ, so its energy and stress are their means, and any pair of numbers is in the order of the terminations.", "The slab is bare and stoichiometric. A learned potential (PET-OMat) chose its cut.", "The remaining notes are on the crystal's structure and ground state.", "The gap in r²SCAN is typically 20 to 30% too narrow, by our tests."], "caution": "Some of these results are doubtful; see the notes after them.", "values": {"mean_surface_energy_J_per_m2": null, "ionisation_energy_eV": null, "electron_affinity_eV": null}, "structure": {"cell": {"a": 3.834, "c": 18.836}, "sites": [["Zn", "3a", 0, 0, 0], ["Ga", "3a", 0, 0, 0.4972], ["P", "3a", 0, 0, 0.1242], ["S", "3a", 0, 0, 0.6218]], "relaxed_in": "r²SCAN", "starting_structure": "a calculated one from the Materials Project", "slab": {"atoms": 56, "thickness_A": 21.9, "surface_cell": {"a": 7.67, "b": 7.68, "gamma": 60.1}}}, "ground_state": {"method": "r²SCAN", "program": "dft", "energy_above_hull_meV_per_atom": 25, "magnetic_order": "none"}, "notes_on_the_results": {"notes": ["As cut, the slab has an electric field inside, from a polar cut or from charge that passes between its sides, and it wasn't relaxed. Another termination of this face needn't have one. Such a field tilts a slab's levels, and makes its energy depend on its thickness. So its figures are unreliable, and none is given as a value."], "on_the_method": {"known_error": "None applies, since it gives no value."}}, "run_times": {"this_property": ["The learned potential PET-OMat, first guess at the structure, which DFT may not use (4 atoms): 8 s on 4 vCPUs (Intel Xeon).", "The learned potential PET-OMat, screening and relaxations of candidate slabs, 5 runs (at most 128 atoms): from 33 s (1 face) to 2.8 min (12 faces) on 16 vCPUs (AMD EPYC), summing to 6.6 min.", "r²SCAN relaxation in a fixed cell, 2 runs (9 k-points, cell with vacuum): 16 s (28 atoms, 4 steps) and 22 s (40 atoms, 5 steps) on 16 vCPUs (AMD EPYC).", "r²SCAN single point, 7 runs: from 7 s (4 atoms, 180 k-points) to 60 s (4 atoms, 2,700 k-points) on 4 vCPUs (AMD EPYC), summing to 2.7 min.", "r²SCAN single point, 14 runs: from 18 s (36 atoms, 18 k-points, cell with vacuum) to 3.1 min (56 atoms, 64 k-points, cell with vacuum) on 16 vCPUs (AMD EPYC), summing to 13 min.", "r²SCAN single point, 3 runs (4 atoms): from 4 s (208 k-points) to 64 s (2,835 k-points) on 4 vCPUs, summing to 73 s.", "r²SCAN single point with band energies (40 atoms, 16 k-points, bands at 20 k-points, cell with vacuum): 42 s on 16 vCPUs (AMD EPYC).", "r²SCAN single point with band energies (4 atoms, 108 k-points, bands at 1 k-point): 4 s on 4 vCPUs (AMD EPYC).", "HSE06 single point, 2 runs: 5 s (4 atoms, 108 k-points) and 23 s (28 atoms, 4 k-points, cell with vacuum) on 16 vCPUs (AMD EPYC).", "Together these used 6.1 vCPU-hours.", "These runs were for 7 cuts of its faces together."]}}